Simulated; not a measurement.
{"formula": "Ta2O5", "space_group": "C2/c", "property": "a dopant's or impurity's charge states, levels and formation energy", "of": {"defect": "interstitial Mn"}, "series": ["Guests between the atoms in Ta2O5 (C2/c)", "Mn between the atoms in different crystals"], "results": {"r²SCAN": {"method": {"name": "r²SCAN supercell at one k-point, searched from several starting structures in PBEsol, corrected for its size, and set against HSE06's band edges, with the energies of the states that are stable or nearly so from a larger supercell of 168 atoms", "program": "VASP 6.6.1 for the supercells and the alignment of the band edges, and our DFT code for the host's permittivities, gap in HSE06 and competing phases, with our own scripts for the search, the relaxations and the size correction", "known_error": "As it's run here, against 10 measured levels of interstitials (all in Si or Ge), this method was 0.08 eV off on average, or 7% of the gap (18% at worst), where guessing mid-gap is 27% off. Any that it didn't find in the gap (2) count as at its edge. That passed our mark. The tests of the method as it's run here weren't blind: the calculation, and our rules for which values count, were refined after results on those cases had been seen, though nothing was fitted to them. Formation energies were checked only for 8 interstitial 3d metals in Si, and were 0.43 eV (16%) from measured ones on average, and mostly too low.", "formation_energies": "They are VASP's, all lowered by 0.13 eV, which is our DFT code's difference from it on single points at a charge of +3, each with its own elements. That is because VASP's PAW files here are lighter. At a charge of 0 the shifted energy still lies about 0.15 eV below our DFT code's."}, "values": {"host_band_gap_in_HSE06_eV": 4.74, "stable_charges": [4, 3, 2, 1, 0], "further_charges_may_be_stable": true, "transition_levels": [{"charges": "+4/+3", "above_valence_band_eV": 2.19, "below_conduction_band_eV": 2.55}, {"charges": "+3/+2", "above_valence_band_eV": 2.6, "below_conduction_band_eV": 2.14}, {"charges": "+2/+1", "above_valence_band_eV": 4.11, "below_conduction_band_eV": 0.63}, {"charges": "+1/0", "above_valence_band_eV": null, "below_conduction_band_eV": null}], "formation_energy_with_fermi_level_at_valence_band_top_eV": {"+4": -11.62, "+3": -9.43, "+2": -6.83, "+1": -2.72, "0": null}, "formation_energy_with_fermi_level_in_mid_gap_eV": -2.32, "growth_for_these_energies": {"favours_the_defect": "most", "chemical_potentials_from_elements_at_0_K_eV": {"Mn": -0.29}, "in_equilibrium_with": ["solid TaMn (structure by analogy)", "solid MnTa₂O₆ from the Materials Project"]}, "unpaired_electrons": {"+4": 3, "+3": 4, "+2": 5, "+1": 4, "0": 3}, "capture_of_a_carrier": {"charge_before": 4, "captures": "electron", "zero_phonon_line_eV": 2.55, "relaxation_energy_eV": 1.2, "mean_phonon_energy_meV": 63, "huang_rhys_factor": 19.0, "classical_barrier_to_nonradiative_capture_eV": 0.38, "emission_peak_if_radiative_eV": 1.35, "emission_width_at_300_K_eV": 0.71}}, "bader_charges": {"method": "Bader's partition of r²SCAN's density in our DFT code, on VASP's structures and spins, in units of e. They are usually much smaller than formal charges.", "by_the_cell's_charge": {"+6": {"guest": 2.07, "nearest_neighbours": [{"element": "O", "count": 6, "mean_charge": -1.07, "in_the_perfect_crystal": -1.19}]}, "+5": {"guest": 2.05, "nearest_neighbours": [{"element": "O", "count": 6, "mean_charge": -1.12, "in_the_perfect_crystal": -1.19}]}, "+4": {"guest": 2.0, "nearest_neighbours": [{"element": "O", "count": 6, "mean_charge": -1.18, "in_the_perfect_crystal": -1.19}]}, "+3": {"guest": 1.81, "nearest_neighbours": [{"element": "O", "count": 5, "mean_charge": -1.22, "in_the_perfect_crystal": -1.17}]}, "+2": {"guest": 1.53, "nearest_neighbours": [{"element": "O", "count": 5, "mean_charge": -1.24, "in_the_perfect_crystal": -1.17}]}, "+1": {"guest": 1.42, "nearest_neighbours": [{"element": "O", "count": 5, "mean_charge": -1.25, "in_the_perfect_crystal": -1.17}]}, "0": {"guest": 1.36, "nearest_neighbours": [{"element": "O", "count": 6, "mean_charge": -1.27, "in_the_perfect_crystal": -1.19}]}}}, "second_code": {"method": "Our DFT code repeated the stable states in r²SCAN as single points on VASP's structures and spins, with its own PAW files and its own energies of the elements. It then searched each for a lower electronic state, with the spin free and the atoms held. The structures, the band edges, any change in a larger supercell and any hydrogen-like estimate are taken from the first calculation, so those aren't checked.", "levels_above_valence_band": {"(+4/+3)": {"VASP_eV": 2.19, "dft_eV": 2.26, "difference_as_percent_of_the_gap": 1.5}, "(+3/+2)": {"VASP_eV": 2.6, "dft_eV": 2.67, "difference_as_percent_of_the_gap": 1.4}, "(+2/+1)": {"VASP_eV": 4.11, "dft_eV": 4.15, "difference_as_percent_of_the_gap": 0.9}}, "formation_energy_from_the_elements_in_mid_gap": {"VASP_eV": -2.48, "dft_eV": -2.6, "difference_as_percent": -5.3}, "search_by_charge": {"+6": "It found no state more than 0.05 eV lower.", "+5": "It found no state more than 0.05 eV lower.", "+4": "It found no state more than 0.05 eV lower.", "+3": "It found no state more than 0.05 eV lower.", "+2": "It found no state more than 0.05 eV lower.", "+1": "It found no state more than 0.05 eV lower.", "0": "It found no state more than 0.05 eV lower."}}}, "HSE06": {"method": {"name": "HSE06 supercell at one k-point, with the atoms relaxed from where r²SCAN left them after a search in PBEsol, and also from where the other hybrid did, and corrected for its size, with r²SCAN's changes of energy in a larger supercell of 168 atoms", "program": "Our DFT code, after the semilocal runs in VASP 6.6.1, with our own scripts for the search, the relaxations and the size correction", "known_error": "As it's run here, against 9 measured levels of interstitials (all in Si or Ge), this method was 0.13 eV off on average, or 12% of the gap (28% at worst), where guessing mid-gap is 26% off. Any that it didn't find in the gap (2) count as at its edge. That missed our pass mark, since it lacked over a fifth of the levels. It gave no value for 1 more. The tests of the method as it's run here weren't blind: the calculation, and our rules for which values count, were refined after results on those cases had been seen, though nothing was fitted to them."}, "values": {"host_band_gap_eV": 4.75, "stable_charges": null, "transition_levels": [{"charges": "+7/+4", "above_valence_band_eV": null, "below_conduction_band_eV": null}, {"charges": "+4/+3", "above_valence_band_eV": 1.76, "below_conduction_band_eV": 2.99}, {"charges": "+3/+2", "above_valence_band_eV": 2.38, "below_conduction_band_eV": 2.37}, {"charges": "+2/+1", "above_valence_band_eV": 4.33, "below_conduction_band_eV": 0.42}, {"charges": "+1/0", "above_valence_band_eV": 4.59, "below_conduction_band_eV": 0.16}], "capture_of_a_carrier": {"charge_before": 2, "captures": "hole", "zero_phonon_line_eV": 2.38, "relaxation_energy_eV": 1.69, "mean_phonon_energy_meV": 58, "huang_rhys_factor": 29.2, "classical_barrier_to_nonradiative_capture_eV": 0.07, "emission_peak_if_radiative_eV": null, "emission_width_at_300_K_eV": null}}}, "DD-RSH-CAM": {"method": {"name": "DD-RSH-CAM supercell at one k-point, with the atoms relaxed from where r²SCAN left them after a search in PBEsol, and corrected for its size, with r²SCAN's changes of energy in a larger supercell of 168 atoms", "program": "Our DFT code, after the semilocal runs in VASP 6.6.1, with our own scripts for the search, the relaxations and the size correction", "known_error": "As it's run here, against 9 measured levels of interstitials (all in Si or Ge), this method was 0.23 eV off on average, or 20% of the gap (54% at worst), and mostly too high, where guessing mid-gap is 26% off. Any that it didn't find in the gap (2) count as at its edge. That missed our pass mark, since it lacked over a fifth of the levels. It gave no value for 1 more. The tests of the method as it's run here weren't blind: the calculation, and our rules for which values count, were refined after results on those cases had been seen, though nothing was fitted to them."}, "values": {"stable_charges": null, "transition_levels": null}}}, "agreement": "This defect has no settled list of stable charges in HSE06 or DD-RSH-CAM, so the functionals aren't compared on those, or on whether it has donor or acceptor levels. Of the levels that can be compared, (+4/+3) differs most: r²SCAN and HSE06 put it 46% and 37% of the way up their gaps, and differ by 9% of the gap. Levels that aren't settled in r²SCAN, HSE06 and DD-RSH-CAM are left out of this comparison, and may differ more. These results aren't independent: the hybrids start from r²SCAN's structures and spins, or from each other's, and try no other charge, and r²SCAN takes HSE06's band edges. At a charge of +7 their spins differ, with a net moment of 0 μB in r²SCAN, 2 μB in HSE06 and 2 μB in DD-RSH-CAM. At a charge of −1 their spins differ, with a net moment of 0 μB in r²SCAN, 2 μB in HSE06 and 2 μB in DD-RSH-CAM.", "formation_energy_from_the_elements_in_mid_gap": {"about": "The guest comes from its element at 0 K, and any atom that it replaces returns to its own, so no compound limits their chemical potentials. The Fermi level is in the middle of HSE06's gap, and each method has its own lowest charge there. The elements have r²SCAN's structures and magnetic orders in each method, but for weak moments and moves worth under 0.05 eV, and any change that r²SCAN found in a larger supercell is added in each. Unless it's noted otherwise, the r²SCAN and rev-vdW-DF2 values are VASP's, shifted by our DFT code's difference from it on single points in r²SCAN. The HSE06 value comes from the same code and supercells as its levels, with no dispersion forces. The rev-vdW-DF2 value comes from single points in VASP on r²SCAN's structures and spins, at each charge within 0.5 eV of the lowest in r²SCAN. HSE06's and rev-vdW-DF2's formation energies haven't been checked against measurements. The charge in mid-gap is +3 in r²SCAN, +4 in rev-vdW-DF2.", "r²SCAN": {"program": "VASP, shifted towards our DFT code", "charge": 3, "energy_eV": -2.6}, "HSE06": {"no_value": "It isn't settled in this method."}, "rev-vdW-DF2": {"program": "VASP, shifted towards our DFT code", "charge": 4, "energy_eV": -1.86}, "agreement": {"on_the_sign": "they agree", "spread_eV": 0.74, "spread_as_percent_of_the_mean_size": 33}}, "explaining_quantities": {"about": "These are for the first supercell, and the charges that came out stable, except those whose energy is only an estimate. Each functional relaxes from the last one's structure, and stops once it's predicted to gain under 8 meV more (16 in r²SCAN, after its first step), so distances may be a few hundredths of an Å off its own minimum, or still the last one's. One k-point can split bonds that should be equal, by as much as 6% for a soft centre in a narrow gap, and so a splitting of that size doesn't show a real distortion. A guest's move off its site may be false too. Orbitals are Kohn–Sham ones at the supercell's one k-point, which misses the band edges, and count from that functional's own valence-band top with no correction for the cell's charge, so they aren't transition levels. The nearest atoms needn't all be bonded.", "host_band_edges_on_r²SCAN's_structure_with_the_mean_potentials_aligned": {"r²SCAN": {"valence_band_top_eV": 0.0, "conduction_band_bottom_eV": 3.63}, "HSE06": {"valence_band_top_eV": -0.72, "conduction_band_bottom_eV": 4.02}}, "host_static_permittivity_in_r²SCAN_principal_values": [20.1, 29.1, 47.3], "r²SCAN": {"moments_and_shares": "within VASP's atomic spheres", "by_charge": {"+6": {"is_settled": false, "nearest_atoms_Å": {"O": [1.73, 1.79, 1.8, 1.9, 1.95, 2.06]}, "largest_move_of_a_host_atom_Å": 0.33, "the_cell's_moment_μB": 1, "moment_on_the_guest_μB": 2.26, "highest_filled_orbital": {"eV": -0.19, "percent_on_the_guest": 3}, "lowest_empty_orbital": {"eV": 0.01, "percent_on_the_guest": 26}}, "+5": {"is_settled": false, "nearest_atoms_Å": {"O": [1.76, 1.8, 1.84, 1.89, 1.93, 2.07]}, "largest_move_of_a_host_atom_Å": 0.3, "the_cell's_moment_μB": 2, "moment_on_the_guest_μB": 2.42, "highest_filled_orbital": {"eV": -0.14, "percent_on_the_guest": 5}, "lowest_empty_orbital": {"eV": 0.04, "percent_on_the_guest": 31}}, "+4": {"nearest_atoms_Å": {"O": [1.85, 1.86, 1.87, 1.9, 1.94, 1.99]}, "largest_move_of_a_host_atom_Å": 0.29, "the_cell's_moment_μB": 3, "moment_on_the_guest_μB": 2.78, "highest_filled_orbital": {"eV": -0.14, "percent_on_the_guest": 6}, "lowest_empty_orbital": {"eV": 2.54, "percent_on_the_guest": 58}}, "+3": {"nearest_atoms_Å": {"O": [1.87, 1.9, 1.91, 1.99, 2.04, 2.32]}, "largest_move_of_a_host_atom_Å": 0.28, "the_cell's_moment_μB": 4, "moment_on_the_guest_μB": 3.61, "highest_filled_orbital": {"eV": 1.33, "percent_on_the_guest": 59}, "lowest_empty_orbital": {"eV": 2.66, "percent_on_the_guest": 59}}, "+2": {"nearest_atoms_Å": {"O": [1.97, 1.99, 1.99, 2.13, 2.29]}, "largest_move_of_a_host_atom_Å": 0.18, "the_cell's_moment_μB": 5, "moment_on_the_guest_μB": 4.37, "highest_filled_orbital": {"eV": 1.9, "percent_on_the_guest": 68}, "lowest_empty_orbital": {"eV": 3.64, "percent_on_the_guest": 5}}, "+1": {"nearest_atoms_Å": {"O": [1.95, 1.99, 2.08, 2.1, 2.24]}, "largest_move_of_a_host_atom_Å": 0.14, "the_cell's_moment_μB": 4, "moment_on_the_guest_μB": 4.17, "highest_filled_orbital": {"eV": 3.22, "percent_on_the_guest": 18}, "lowest_empty_orbital": {"eV": 3.69, "percent_on_the_guest": 3}}, "0": {"is_settled": false, "nearest_atoms_Å": {"O": [1.99, 2.06, 2.12, 2.14, 2.18, 2.37]}, "largest_move_of_a_host_atom_Å": 0.17, "the_cell's_moment_μB": 3, "moment_on_the_guest_μB": 4.08, "highest_filled_orbital": {"eV": 3.36, "percent_on_the_guest": 11}, "lowest_empty_orbital": {"eV": 3.7, "percent_on_the_guest": 2}}}}, "HSE06": {"moments_and_shares": "Hirshfeld's and Voronoi's, in our DFT code", "by_charge": {"+7": {"is_settled": false, "nearest_atoms_Å": {"O": [1.84, 1.86, 1.89, 1.89, 1.9, 1.9]}, "largest_move_of_a_host_atom_Å": 0.73, "the_cell's_moment_μB": 2, "moment_on_the_guest_μB": 2.75, "highest_filled_orbital": {"eV": -0.01, "percent_on_the_guest": 1}, "lowest_empty_orbital": {"eV": 1.71, "percent_on_the_guest": 5}}, "+4": {"is_settled": false, "nearest_atoms_Å": {"O": [1.83, 1.86, 1.87, 1.9, 1.91, 1.96]}, "largest_move_of_a_host_atom_Å": 0.31, "the_cell's_moment_μB": 3, "moment_on_the_guest_μB": 2.79, "highest_filled_orbital": {"eV": -0.17, "percent_on_the_guest": 1}, "lowest_empty_orbital": {"eV": 3.76, "percent_on_the_guest": 50}}, "+3": {"is_settled": false, "nearest_atoms_Å": {"O": [1.88, 1.89, 1.92, 1.98, 2.06, 2.31]}, "largest_move_of_a_host_atom_Å": 0.28, "the_cell's_moment_μB": 4, "moment_on_the_guest_μB": 3.59, "highest_filled_orbital": {"eV": 0.69, "percent_on_the_guest": 38}, "lowest_empty_orbital": {"eV": 4.0, "percent_on_the_guest": 50}}, "+2": {"is_settled": false, "nearest_atoms_Å": {"O": [2.0, 2.01, 2.01, 2.14, 2.29, 2.48]}, "largest_move_of_a_host_atom_Å": 0.17, "the_cell's_moment_μB": 5, "moment_on_the_guest_μB": 4.42, "highest_filled_orbital": {"eV": 1.37, "percent_on_the_guest": 55}, "lowest_empty_orbital": {"eV": 4.79, "percent_on_the_guest": 3}}, "+1": {"is_settled": false, "nearest_atoms_Å": {"O": [1.97, 2.01, 2.09, 2.13, 2.24]}, "largest_move_of_a_host_atom_Å": 0.15, "the_cell's_moment_μB": 4, "moment_on_the_guest_μB": 4.29, "highest_filled_orbital": {"eV": 3.87, "percent_on_the_guest": 10}, "lowest_empty_orbital": {"eV": 4.83, "percent_on_the_guest": 2}}, "0": {"is_settled": false, "nearest_atoms_Å": {"O": [1.99, 2.04, 2.09, 2.17, 2.2, 2.42]}, "largest_move_of_a_host_atom_Å": 0.15, "the_cell's_moment_μB": 3, "moment_on_the_guest_μB": 4.22, "highest_filled_orbital": {"eV": 4.01, "percent_on_the_guest": 6}, "lowest_empty_orbital": {"eV": 4.84, "percent_on_the_guest": 1}}}}, "DD-RSH-CAM": {"moments_and_shares": "Hirshfeld's and Voronoi's, in our DFT code", "by_charge": {"+7": {"is_settled": false, "nearest_atoms_Å": {"O": [1.82, 1.86, 1.88, 1.88, 1.89, 1.91]}, "largest_move_of_a_host_atom_Å": 0.73, "the_cell's_moment_μB": 2, "moment_on_the_guest_μB": 2.98, "highest_filled_orbital": {"eV": -0.03, "percent_on_the_guest": 0}, "lowest_empty_orbital": {"eV": 3.39, "percent_on_the_guest": 2}}, "+4": {"is_settled": false, "nearest_atoms_Å": {"O": [1.82, 1.86, 1.87, 1.89, 1.9, 1.94]}, "largest_move_of_a_host_atom_Å": 0.33, "the_cell's_moment_μB": 3, "moment_on_the_guest_μB": 2.98, "highest_filled_orbital": {"eV": -0.18, "percent_on_the_guest": 0}, "lowest_empty_orbital": {"eV": 4.71, "percent_on_the_guest": 48}}, "+3": {"is_settled": false, "nearest_atoms_Å": {"O": [1.88, 1.88, 1.91, 1.96, 2.07, 2.28]}, "largest_move_of_a_host_atom_Å": 0.29, "the_cell's_moment_μB": 4, "moment_on_the_guest_μB": 3.69, "highest_filled_orbital": {"eV": 0.18, "percent_on_the_guest": 20}, "lowest_empty_orbital": {"eV": 5.32, "percent_on_the_guest": 39}}, "+2": {"is_settled": false, "nearest_atoms_Å": {"O": [2.01, 2.02, 2.02, 2.13, 2.27, 2.47]}, "largest_move_of_a_host_atom_Å": 0.17, "the_cell's_moment_μB": 5, "moment_on_the_guest_μB": 4.53, "highest_filled_orbital": {"eV": 0.68, "percent_on_the_guest": 40}, "lowest_empty_orbital": {"eV": 5.71, "percent_on_the_guest": 1}}, "+1": {"is_settled": false, "nearest_atoms_Å": {"O": [1.99, 2.01, 2.06, 2.13, 2.24]}, "largest_move_of_a_host_atom_Å": 0.16, "the_cell's_moment_μB": 4, "moment_on_the_guest_μB": 4.48, "highest_filled_orbital": {"eV": 4.27, "percent_on_the_guest": 4}, "lowest_empty_orbital": {"eV": 5.74, "percent_on_the_guest": 1}}, "0": {"is_settled": false, "nearest_atoms_Å": {"O": [2.0, 2.03, 2.06, 2.16, 2.22, 2.45]}, "largest_move_of_a_host_atom_Å": 0.14, "the_cell's_moment_μB": 3, "moment_on_the_guest_μB": 4.44, "highest_filled_orbital": {"eV": 4.29, "percent_on_the_guest": 2}, "lowest_empty_orbital": {"eV": 5.75, "percent_on_the_guest": 0}}, "-1": {"is_settled": false, "nearest_atoms_Å": {"O": [2.0, 2.03, 2.06, 2.19, 2.26, 2.5]}, "largest_move_of_a_host_atom_Å": 0.15, "the_cell's_moment_μB": 2, "moment_on_the_guest_μB": 4.42, "highest_filled_orbital": {"eV": 4.76, "percent_on_the_guest": 1}, "lowest_empty_orbital": {"eV": 5.73, "percent_on_the_guest": 0}}}}}, "structure": {"host": {"relaxed_in": "r²SCAN", "relaxed_by": "our DFT code", "cell": {"a": 12.823, "b": 4.867, "c": 5.535, "beta": 103.8}, "sites": [["Ta", "8f", 0.1403, 0.2463, 0.2657], ["O", "4e", 0, 0.1033, 0.25], ["O", "8f", 0.1103, 0.4453, 0.9752], ["O", "8f", 0.2049, 0.0705, 0.6276]], "starting_structure": "a calculated one from the Open Quantum Materials Database"}, "defect_in_r²SCAN": {"supercell_vectors_Å": [[6.411, -7.301, 0.028], [-7.755, -2.434, 5.341], [-5.068, -7.301, -5.397]], "the_16_nearest_atoms_from_the_guest_by_charge_Å": {"+6, not settled": [["O", -1.56, -0.64, -0.4], ["O", 1.0, -1.31, -0.69], ["O", 0.32, -0.69, 1.63], ["O", -0.59, 1.68, 0.66], ["O", 0.01, 0.68, -1.82], ["O", 1.85, 0.9, 0.01], ["Ta", 1.95, 0.16, -2.08], ["Ta", 1.18, -2.62, 0.85], ["Ta", -1.86, 0.18, -2.43], ["Ta", 1.2, 2.72, 0.81], ["O", -0.65, -3.01, 0.59], ["O", 2.84, -1.44, 1.33], ["O", -2.41, -1.35, 2.11], ["O", 1.46, 1.69, 2.68], ["O", -2.74, 1.65, -1.41], ["Ta", -2.39, 2.51, 0.54]], "+5, not settled": [["O", -1.57, -0.69, -0.4], ["O", 1.01, -1.32, -0.69], ["O", 0.32, -0.72, 1.67], ["O", -0.6, 1.66, 0.66], ["O", 0.0, 0.67, -1.81], ["O", 1.87, 0.89, 0.04], ["Ta", 1.95, 0.13, -2.07], ["Ta", 1.17, -2.58, 0.88], ["Ta", -1.87, 0.16, -2.4], ["Ta", 1.2, 2.7, 0.83], ["O", -0.66, -3.03, 0.63], ["O", -2.75, 1.63, -1.39], ["Ta", 0.47, 0.16, 3.46], ["O", 2.88, -1.47, 1.34], ["O", 1.46, 1.7, 2.7], ["Ta", -2.42, 2.51, 0.57]], "+4": [["O", 0.29, -0.77, 1.66], ["O", 0.97, -1.4, -0.75], ["O", -1.65, -0.75, -0.45], ["O", -0.67, 1.65, 0.65], ["O", -0.04, 0.64, -1.83], ["O", 1.8, 0.85, 0.03], ["Ta", 1.89, 0.05, -2.09], ["Ta", 1.1, -2.61, 0.8], ["Ta", -1.92, 0.05, -2.29], ["Ta", 1.13, 2.67, 0.81], ["O", -0.71, -3.11, 0.65], ["O", 1.39, 1.65, 2.69], ["Ta", 0.41, 0.11, 3.44], ["O", 2.85, -1.52, 1.32], ["Ta", -2.48, 2.45, 0.53], ["O", -2.83, 1.6, -1.42]], "+3": [["O", 0.41, -0.77, 1.66], ["O", -0.57, 1.71, 0.61], ["O", 1.08, -1.36, -0.78], ["O", 0.04, 0.67, -1.88], ["O", -1.74, -0.85, -0.64], ["O", 2.11, 0.95, -0.06], ["Ta", 1.96, 0.09, -2.1], ["Ta", 1.2, -2.56, 0.74], ["Ta", -1.83, 0.07, -2.34], ["Ta", 1.27, 2.65, 0.72], ["O", -0.62, -3.07, 0.58], ["Ta", 0.5, 0.13, 3.4], ["O", -2.41, -1.39, 2.02], ["O", 1.51, 1.65, 2.62], ["Ta", -2.44, -2.42, 0.49], ["Ta", -2.39, 2.49, 0.47]], "+2": [["O", -0.42, 1.87, 0.47], ["O", 0.66, -0.86, 1.66], ["O", -1.6, -0.84, -0.82], ["O", 1.32, -1.37, -0.96], ["O", 0.2, 0.73, -2.16], ["O", 2.27, 0.96, -0.2], ["Ta", 1.38, -2.49, 0.56], ["Ta", -1.63, 0.12, -2.48], ["Ta", 2.07, 0.11, -2.22], ["Ta", 1.42, 2.66, 0.56], ["O", -0.45, -3.03, 0.43], ["O", -2.22, -1.36, 1.87], ["Ta", -2.27, -2.4, 0.34], ["Ta", 0.68, 0.15, 3.27], ["O", -1.1, 0.82, 3.11], ["Ta", -2.24, 2.54, 0.34]], "+1": [["O", -1.62, -0.89, -0.64], ["O", -0.37, 1.84, 0.65], ["O", 0.69, -0.8, 1.79], ["O", 1.39, -1.36, -0.8], ["O", 0.29, 0.78, -2.08], ["O", 2.4, 0.99, -0.02], ["Ta", -1.57, 0.16, -2.28], ["Ta", 2.11, 0.14, -2.02], ["Ta", 1.43, -2.45, 0.75], ["Ta", 1.45, 2.63, 0.74], ["O", -0.38, -3.02, 0.61], ["Ta", -2.21, -2.39, 0.53], ["O", -2.19, -1.38, 2.08], ["O", -2.53, 1.69, -1.45], ["Ta", -2.19, 2.55, 0.52], ["Ta", 0.71, 0.15, 3.42]], "0, not settled": [["O", -0.6, 1.74, 0.76], ["O", -1.7, -1.01, -0.59], ["O", 0.52, -0.97, 1.81], ["O", 1.22, -1.57, -0.81], ["O", 0.13, 0.63, -2.09], ["O", 2.24, 0.78, -0.02], ["Ta", 1.97, -0.03, -1.99], ["Ta", -1.71, -0.01, -2.26], ["Ta", 1.27, 2.46, 0.75], ["Ta", 1.24, -2.6, 0.76], ["O", -0.56, -3.21, 0.64], ["Ta", -2.38, 2.38, 0.52], ["O", -2.7, 1.52, -1.44], ["O", 1.57, 1.52, 2.67], ["Ta", 0.55, -0.02, 3.44], ["Ta", -2.36, -2.52, 0.53]]}}}, "notes": {"on all the methods": ["Charges from +7 to −1 were calculated, in a supercell of 70 atoms whose images lie 9.7 Å apart. There, at one mean-value k-point, away from Γ, VASP relaxed 165 defect structures with PBEsol, and then, with r²SCAN, the best at each charge that the defect held. A relaxation stops, often at its first step in the second functional, once it is predicted to gain under 4 meV more in the first or 8 meV in the second (16 after its first step), and that gain is counted. One that runs out of steps may have up to 50 meV left. The size correction (after Kumagai and Oba) uses a static permittivity of 20 to 47 by axis. Of the structures in PBEsol, 76 began from random places, at charges of +6, +5, +4, +3, +2, +1 and 0, and four of these came to no usable end. Where PBEsol left other forms near the best there, the lowest few were relaxed in r²SCAN too. Last, six in PBEsol began from the best structure of a nearby charge. That stage found no clearly lower state that is counted.", "Only its likeliest places and some random ones were calculated, so a lower one may have been missed.", "A guest that takes a host atom's site, and leaves that atom between the others, can count as this defect too, but the search often misses such forms. The values aren't compared with those of the two as separate defects, which may cost less.", "Every value leaves out spin–orbit coupling, which in r²SCAN narrows the host's gap by 0.03 eV (1%).", "The host was relaxed with its symmetry kept. On a coarser k-mesh that both codes took, VASP's gap with the supercell's PAW files differs from our DFT code's in HSE06 by −0.093 eV (−2.0%), and in DD-RSH-CAM by −0.162 eV (−2.9%). The conduction-band bottom is set by our DFT code's gap, so depths below it from VASP's cells would change by as much against VASP's own.", "DD-RSH-CAM's share of exact exchange comes from the electronic permittivity in r²SCAN, and wasn't made self-consistent. Fitted to the screening in the random-phase approximation on r²SCAN's bands, its inverse range is 1.43 Å⁻¹.", "The search can still miss a lower structure. In 91 settled defects of a random sample, twelve further random starting structures at each charge that they held lowered the least energy at some Fermi level by over 0.1 eV in 11, in r²SCAN's first supercell. The median of those falls was 0.4 eV (17% of the gap), and the largest 1.9 eV. Counting unstable charges too, 27 of 424 states fell by over 0.1 eV. This record's values include no such further random structures.", "To scale any error here, 0.1 eV is 2.1% of this crystal's gap in HSE06. The tests and other runs of ours that the methods' notes cite mostly used earlier builds of the programs."], "on r²SCAN": ["At a charge of −1, HSE06's search found another spin lower, by up to 1.02 eV. That may not have been run or counted in r²SCAN, so its energy there may be too high, and a level wrong or missing.", "Aligned by the mean electrostatic potential, HSE06's valence-band top lies 0.72 eV below r²SCAN's, and its conduction-band bottom 0.39 eV above r²SCAN's, whose gap is 3.63 eV with the supercell's settings. Unless it is said below, a deep level stays put while those edges move, so its depth changes by that edge's shift.", "With r²SCAN, VASP also relaxed the states that are stable or nearly so in a larger supercell, of 168 atoms whose images lie 12.8 Å apart, and corrected them likewise. That changed their energies by +0.22 eV at +4, +0.09 eV at +3, 0.00 eV at +2, −0.04 eV at +1 and +0.02 eV at 0. One more state was run in that cell, but at a charge of +5, a carrier that was held in the first cell didn't stay localised there by our test, which can be too strict, so its energy is less sure. One more state was run in that cell, but at a charge of +6, a carrier that was held in the first cell didn't stay localised there by our test, which can be too strict, so its energy is less sure. The results include those changes, while the structures and the relaxation that follows a capture are the first cell's. Any other charge takes the change of the nearest one that was repeated. Counting from the valence-band top, the first cell alone gave (+6/+5) at 0.16 eV; (+5/+4) at 0.21 eV; (+4/+3) at 2.32 eV; (+3/+2) at 2.70 eV; (+2/+1) at 4.14 eV; (+1/0) at 4.33 eV. Not all of that is settled. A still larger cell might move (+4/+3) by up to as much again, either way.", "It isn't clear whether one of its orbitals shifts with a band edge from r²SCAN to HSE06, which leaves its donor level and its acceptor level unsettled.", "At a charge of +3, with four unpaired electrons and 93% of the atoms' spin on one Mn, it has 5 O at 1.87 to 2.04 Å. At a charge of +2, with five unpaired electrons and 92% of the atoms' spin on one Mn, it has 5 O at 1.97 to 2.29 Å. At a charge of +4, with three unpaired electrons and 94% of the atoms' spin on one Mn, it has 6 O at 1.85 to 1.99 Å. At a charge of +1, with four unpaired electrons and 83% of the atoms' spin on one Mn, it has 5 O at 1.95 to 2.24 Å. At a charge of +5, with two unpaired electrons and 76% of the atoms' spin on one Mn, it has 6 O at 1.76 to 2.07 Å.", "From its element at 0 K, whatever else that would form, it costs 0.29 eV less.", "At a charge of +4 the defect can capture an electron from the conduction-band bottom, which frees 2.55 eV. The atoms then move, by 2.6 amu^½ Å in mass-weighted distance, and give 1.20 eV to phonons, so the emission peaks at 1.35 eV. Of that relaxation, 0.20 eV is the correction for the cell's size, mostly for the ions' polarisation beyond it. The motion and its forces are only those within the cell. By the forces that set off that motion, the phonons' mean energy is 63 meV, and so the Huang–Rhys factor is 19. That makes the band 0.65 eV wide at half its height in the cold, and 0.71 eV at 300 K. The two states' parabolas cross 0.38 eV up, which is the classical barrier to capture without light. Any error in HSE06's gap passes into these energies. Stiff modes rule the phonons' mean energy, so the Huang–Rhys factor is a lower bound. This isn't the light of a transition within Mn's own d or f shells, which wasn't calculated. In our tests of an earlier version of this method in GaN, emission peaks were 0.15 to 0.9 eV too low, or 4 to 26% of its gap.", "At a charge of +5 at least one starting structure didn't settle, or moved atoms too far out for this cell, and is left out. Where Mn has a partly filled d or f shell, its levels are less sure, since r²SCAN misplaces such a shell. At a charge of +7 a state with four unpaired electrons lay lowest in PBEsol, but had some of its charge in a band. So the one that was kept, with no unpaired electrons, may be an excited state, and that charge more stable than it seems. At a charge of +6 the correction for the cell's size is 2.7 eV. It takes the charge as a point, and hasn't been tested here at so high a charge, so what rests on that state is less sure than usual.", "At a charge of +5, but for the move of the valence-band top to HSE06's, holes are bound hardly more deeply than in the perfect crystal, if at all, and may lie on the host. So that charge isn't counted. Whether a charge more positive than +4 is stable isn't known, since that turns on an energy that this method can't give.", "These numbers aren't settled, and are only for information. With the Fermi level at the valence-band top, the formation energy came out at −11.98 eV at a charge of +6, −11.83 eV at +5 and 1.67 eV at 0. Counted from the valence-band top, the runs put the level (+6/+5) at 0.15 eV, the level (+5/+4) at 0.21 eV and the level (+1/0) at 4.39 eV.", "With the Fermi level at the valence-band top, the formation energy is 8.31 eV at a charge of −1. By these runs that charge is never stable, and in a larger cell the defect may not keep it.", "No formation energy is given at a charge of +7, where the spin that lay lowest in PBEsol had some of its charge in a band, so that the one that was kept may be an excited state.", "O₂ is taken as no richer than at 1000 K and 1 bar, and all else is at 0 K. With the Fermi level less than 3.41 eV above the valence-band top its energy is below zero, so it would form until it had pushed the Fermi level back.", "Its structure at a charge of 0 isn't described here, and may differ by bonds that are broken or made. In such a compound of Ta, HSE06's gap may be too wide as well as too narrow, and the levels' depths err with it. The edges' error also passes into the formation energies of charged states, and of those with a shallow or localised carrier.", "The chemical potentials rest on energies at 0 K in r²SCAN, by our DFT code, of the elements, the host and any competing phases, each relaxed within its symmetry and searched for lower magnetic states in small cells. Those phases were picked from lists of known and predicted crystals by earlier calculations and learned potentials' estimates, so one may have been missed. Unmeasured cells that seem to be only the host with a little of the guest weren't counted.", "The potentials depend on a compound of which our lists have no measured structure. If it isn't really so stable, the defect would usually cost less.", "Only the nearest neighbours are listed, so longer bonds may be left out."], "on HSE06": ["Our DFT code then relaxed the perfect cell and eleven of the defect's structures in HSE06, on the same lattice. The perfect cell's atoms moved by up to 0.04 Å, which gained 0.10 eV, and the defect's structures were given the same moves beforehand. The valence-band top and the gap of 4.75 eV are HSE06's by our DFT code for the crystal's own cell, whose atoms were relaxed likewise, but on a k-mesh and with its symmetry kept. That widened the gap by 0.01 eV.", "The study in r²SCAN has these doubts. At a charge of +5, but for the move of the valence-band top to HSE06's, holes are bound hardly more deeply than in the perfect crystal, if at all, and may lie on the host. So that charge isn't counted. Whether a charge more positive than +4 is stable isn't known, since that turns on an energy that this method can't give. The hybrid started only from its structures and what those became in the other hybrid, so a level beside a charge of +5 isn't settled here either.", "At each structure's end our DFT code searched for a lower electronic state, with the net spin free. The atoms were held in that search, so it can miss a state that is lower only once they have moved. At a charge of −1 the state that counts is that search's, with two unpaired electrons, and lies 1.02 eV below the state with no net spin from which the search began, which is part of its gain on relaxing.", "At a charge of +7 the defect was also relaxed from the structure and spin that it has in DD-RSH-CAM, which gave the state that counts, whose gain on relaxing is from there.", "With r²SCAN, VASP also relaxed the states that are stable or nearly so in a larger supercell, of 168 atoms whose images lie 12.8 Å apart, and corrected them likewise. That changed their energies by +0.22 eV at +4, +0.09 eV at +3, 0.00 eV at +2, −0.04 eV at +1 and +0.02 eV at 0. One more state was run in that cell, but at a charge of +5, a carrier that was held in the first cell didn't stay localised there by our test, which can be too strict, so its energy is less sure. One more state was run in that cell, but at a charge of +6, a carrier that was held in the first cell didn't stay localised there by our test, which can be too strict, so its energy is less sure. HSE06 wasn't run in that cell, and its energies at those charges are given the same changes. A still larger cell might move a level by up to as much again, either way. Any other charge takes the change of the nearest one that was repeated.", "As the Fermi level rises through the gap, the defect's charge seems to go from +7 to +4, then +3, then +2, then +1, then 0. (+7/+4) isn't settled, and came out 0.64 eV above the valence-band top and 4.11 eV below the conduction-band bottom. It takes more than one electron at once (negative U), and there the charge +6 lies 1.39 eV higher and +5 lies 0.63 eV higher. (+4/+3) lies 1.76 eV above the valence-band top and 2.99 eV below the conduction-band bottom. (+3/+2) lies 2.38 eV above the valence-band top and 2.37 eV below the conduction-band bottom. (+2/+1) lies 4.33 eV above the valence-band top and 0.42 eV below the conduction-band bottom. (+1/0) lies 4.59 eV above the valence-band top and 0.16 eV below the conduction-band bottom. No negative state was found to be stable in the gap.", "Counting from the valence-band top, the study from r²SCAN's energies, in HSE06's gap of 4.74 eV on r²SCAN's structure, has (+6/+5) at 0.16 eV; (+5/+4) at 0.21 eV; (+4/+3) at 2.19 eV; (+3/+2) at 2.60 eV; (+2/+1) at 4.11 eV; (+1/0) at 4.39 eV. Not all of that study's levels are settled.", "At a charge of +3, with four unpaired electrons and 90% of the atoms' spin on one Mn, it has 5 O at 1.88 to 2.06 Å. At a charge of +4, with three unpaired electrons and 92% of the atoms' spin on one Mn, it has 6 O at 1.83 to 1.96 Å. At a charge of +2, with five unpaired electrons and 88% of the atoms' spin on one Mn, it has 5 O at 2.00 to 2.29 Å. At a charge of +1, with four unpaired electrons and 81% of the atoms' spin on one Mn, it has 5 O at 1.97 to 2.24 Å. At a charge of 0, with three unpaired electrons and 71% of the atoms' spin on one Mn, it has 6 O at 1.99 to 2.42 Å.", "The defect's own relaxation in HSE06 gained 0.04 eV at +7, 0.41 eV at +6, 0.28 eV at +5, 0.04 eV at +4, 0.02 eV at +3, 0.01 eV at +2, 0.04 eV at +1, 0.07 eV at 0 and 1.08 eV at −1.", "At a charge of +2 the defect can capture a hole from the valence-band top, which frees 2.38 eV. The atoms then move, by 3.0 amu^½ Å in mass-weighted distance, and give 1.69 eV to phonons, so the emission peaks at 0.69 eV. Of that relaxation, 0.41 eV is the correction for the cell's size, mostly for the ions' polarisation beyond it. The motion and its forces are only those within the cell. By the forces that set off that motion, the phonons' mean energy is 58 meV, and so the Huang–Rhys factor is 29. That makes the band 0.74 eV wide at half its height in the cold, and 0.82 eV at 300 K. The two states' parabolas cross 0.07 eV up, which is the classical barrier to capture without light. Any error in HSE06's gap passes into these energies. Stiff modes rule the phonons' mean energy, so the Huang–Rhys factor is a lower bound. This isn't the light of a transition within Mn's own d or f shells, which wasn't calculated. By these energies so much of what the capture frees goes to phonons that it would hardly give light, so its peak and width are only for information. This hybrid's light, as it's calculated here, wasn't checked against measurement.", "At a charge of +5 at least one starting structure didn't settle, or moved atoms too far out for this cell, and is left out. Where Mn has a partly filled d or f shell, its levels are less sure, since its starting structures and spins come from semilocal functionals, and a hybrid too can misplace such a shell. At a charge of +7 the correction for the cell's size is 1.3 eV. It takes the charge as a point, and hasn't been tested here at so high a charge, so what rests on that state is less sure than usual.", "In such a compound of Ta, HSE06's gap may be too wide as well as too narrow, and the levels' depths err with it.", "The search can miss holes that are trapped on separate anions, and the hybrid was given a further start for them only where its notes say so, on one choice of atoms. So a state with several holes may lie lower than any here, by some tenths of an eV or more, which would move or add levels on the valence band's side.", "At a charge of +7, some of the holes are in a bond between the host's own O atoms. In HSE06 the lowest such bond that we found in the perfect crystal, calculated likewise, has its own level (+2/0) 0.67 eV above the valence-band top.", "Only the nearest neighbours are listed, so longer bonds may be left out."], "on DD-RSH-CAM": ["Our DFT code then relaxed the perfect cell and ten of the defect's structures in DD-RSH-CAM, on the same lattice. The perfect cell's atoms moved by up to 0.07 Å, which gained 0.39 eV, and the defect's structures were given the same moves beforehand. The valence-band top and the gap of 5.64 eV are DD-RSH-CAM's by our DFT code for the crystal's own cell, whose atoms were relaxed likewise, but on a k-mesh and with its symmetry kept. That widened the gap by 0.02 eV. DD-RSH-CAM's share of exact exchange falls from 100% at short range to 19% at long range, which is the inverse of the crystal's electronic permittivity, and is half way between at 0.3 Å. Where a band edge is made of d levels whose shell isn't full, DD-RSH-CAM's gap can be far too wide: by 1 to 3 eV in the monoxides from MnO to NiO (Liu et al., 2020, J. Phys.: Condens. Matter 32, 015502). In our tests it is 0.7 eV too wide in TiO₂, whose shell is empty, and in LiCoO₂, whose cobalt has no moment, it is 6.5 eV where HSE06 gives 4.2.", "At each structure's end our DFT code searched for a lower electronic state, with the net spin free. The atoms were held in that search, so it can miss a state that is lower only once they have moved. At a charge of +7 the state that counts is that search's, with two unpaired electrons, and lies 3.58 eV below the state with no net spin from which the search began, which is part of its gain on relaxing. At a charge of −1 the state that counts is that search's, with two unpaired electrons, and lies 5.33 eV below the state with no net spin from which the search began, which is part of its gain on relaxing.", "With r²SCAN, VASP also relaxed the states that are stable or nearly so in a larger supercell, of 168 atoms whose images lie 12.8 Å apart, and corrected them likewise. That changed their energies by +0.22 eV at +4, +0.09 eV at +3, 0.00 eV at +2, −0.04 eV at +1 and +0.02 eV at 0. One more state was run in that cell, but at a charge of +5, a carrier that was held in the first cell didn't stay localised there by our test, which can be too strict, so its energy is less sure. One more state was run in that cell, but at a charge of +6, a carrier that was held in the first cell didn't stay localised there by our test, which can be too strict, so its energy is less sure. DD-RSH-CAM wasn't run in that cell, and its energies at those charges are given the same changes. A still larger cell might move a level by up to as much again, either way. Any other charge takes the change of the nearest one that was repeated.", "Its levels in DD-RSH-CAM aren't settled, since at a charge of −1 a carrier has a wide orbital, which in so small a cell gains up to 0.4 eV too much by exchange with itself.", "Counting from the valence-band top, the study from r²SCAN's energies, in HSE06's gap of 4.7 eV, has (+6/+5) at 0.16 eV; (+5/+4) at 0.21 eV; (+4/+3) at 2.19 eV; (+3/+2) at 2.60 eV; (+2/+1) at 4.11 eV; (+1/0) at 4.39 eV. That puts (+6/+5) 4.58 eV, (+5/+4) 4.53 eV, (+4/+3) 2.55 eV, (+3/+2) 2.14 eV, (+2/+1) 0.63 eV and (+1/0) 0.35 eV below HSE06's conduction-band bottom. Not all of that study's levels are settled.", "These further numbers aren't settled. By DD-RSH-CAM's own states, at +7, +6, +5, +4, +3, +2, +1, 0 and −1, (+7/+4) lies 1.35 eV above the valence-band top, (+4/+3) lies 1.65 eV above the valence-band top, (+3/+2) lies 2.60 eV above the valence-band top, (+2/+1) lies 0.63 eV below the conduction-band bottom, (+1/0) lies 0.42 eV below the conduction-band bottom and (0/−1) lies 0.32 eV below the conduction-band bottom. The energy of so spread an electron depends on the cell. At its one k-point, the perfect crystal's lowest empty level lies 0.14 eV above the conduction-band bottom, and the electron gains up to 0.37 eV by exchange with itself."]}, "run_times": ["HSE06 single point, with a search for lower states, in our DFT code, 2 runs (70 to 71 atoms): 562 to 850 s each on 8 vCPUs (AMD EPYC).", "HSE06 relaxation, with a search for lower states, in our DFT code, 13 runs (70 to 71 atoms): 305 to 14,215 s each on 8 vCPUs (AMD EPYC, Intel Xeon).", "HSE06 band edges of the host in our DFT code (14 atoms): 24 s on 16 vCPUs (AMD EPYC).", "HSE06 relaxation of the host's own cell in our DFT code (14 atoms): 191 s on 8 vCPUs (Intel Xeon).", "HSE06 band edges of the host in our DFT code (14 atoms): 157 s on 8 vCPUs (Intel Xeon).", "DD-RSH-CAM single point, with a search for lower states, in our DFT code (70 atoms): 770 s on 8 vCPUs (AMD EPYC).", "DD-RSH-CAM relaxation, with a search for lower states, in our DFT code, 12 runs (70 to 71 atoms): 640 to 26,011 s each on 8 vCPUs (AMD EPYC, Intel Xeon).", "DD-RSH-CAM band edges of the host in our DFT code (14 atoms): 86 s on 16 vCPUs (AMD EPYC).", "DD-RSH-CAM relaxation of the host's own cell in our DFT code (14 atoms): 487 s on 8 vCPUs (Intel Xeon).", "DD-RSH-CAM band edges of the host in our DFT code (14 atoms): 159 s on 8 vCPUs (AMD EPYC).", "HSE06 single point of a reference in our DFT code (29 atoms): 1,838 s on 8 vCPUs (AMD EPYC).", "r²SCAN single point, with a search for lower states, in our DFT code, 8 runs (70 to 71 atoms): 123 to 472 s each on 8 vCPUs (AMD EPYC, Intel Xeon).", "r²SCAN single point of a reference in our DFT code (29 atoms): 104 s on 8 vCPUs (AMD EPYC)."]}